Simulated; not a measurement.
{"formula": "Sr2MgTe3", "space_group": "Pnma", "property": "electric field gradients and quadrupole couplings", "method": {"name": "r²SCAN+rVV10", "program": "dft", "known_error": "In our tests on 74 crystals, 83 quadrupole couplings of various elements lay typically 10% from the measured ones, and within 25% four times in five, though small ones can be far off."}, "notes": ["The gradients are for atoms at rest. Vzz is the tensor's principal value of largest size. A coupling is the size of eQVzz/h, for the isotope's tabulated quadrupole moment Q (Stone, IAEA, INDC(NDS)-0833, 2021). A site's number counts its element's sites in the structure's order.", "Spin–orbit coupling is left out, which can move the gradients at and beside Te. In our tests it moved some heavy elements' by next to nothing, and Bi's in Bi₂Se₃ by over half.", "The remaining notes are on the crystal's structure and ground state.", "The gap in r²SCAN+rVV10 is typically 20 to 30% too narrow, by our tests.", "With spin–orbit coupling a gap in r²SCAN+rVV10 is usually too narrow, so it needn't be nearer the real one than the gap without."], "caution": "Some of these results are doubtful; see the notes after them.", "values": {"sites": {"Sr1": {"Vzz_1e21_V_per_m2": -1.84, "asymmetry": 0.66, "isotope": "87Sr", "quadrupole_coupling_size_MHz": 13.5, "highest_NQR_line_MHz": 2.18}, "Sr2": {"Vzz_1e21_V_per_m2": -2.11, "asymmetry": 0.88, "isotope": "87Sr", "quadrupole_coupling_size_MHz": 15.5, "highest_NQR_line_MHz": 2.42}, "Mg": {"Vzz_1e21_V_per_m2": -0.122, "asymmetry": 0.19, "Vzz_axis": "along a", "isotope": "25Mg", "quadrupole_coupling_size_MHz": 0.589, "highest_NQR_line_MHz": 0.175}, "Te1": {"Vzz_1e21_V_per_m2": -10.5, "asymmetry": 0.75}, "Te2": {"Vzz_1e21_V_per_m2": 6.98, "asymmetry": 0.24}, "Te3": {"Vzz_1e21_V_per_m2": 5.28, "asymmetry": 0.04}}}, "structure": {"cell": {"a": 9.527, "b": 4.583, "c": 18.557}, "sites": [["Sr", "4c", 0.0719, 0.25, 0.2148], ["Sr", "4c", 0.2389, 0.25, 0.9616], ["Mg", "4c", 0.1239, 0.25, 0.6344], ["Te", "4c", 0.0213, 0.25, 0.4042], ["Te", "4c", 0.1923, 0.25, 0.7785], ["Te", "4c", 0.3849, 0.25, 0.5725]], "relaxed_in": "r²SCAN+rVV10", "starting_structure": "a calculated one from the Alexandria database"}, "ground_state": {"method": "r²SCAN+rVV10", "program": "dft", "energy_above_hull_meV_per_atom": 59, "magnetic_order": "none"}, "notes_on_the_results": {"notes": ["Where the asymmetry is near 1, Vzz's sign and axis say little.", "The remaining notes are on the crystal's structure and ground state.", "The ground state's band edges weren't searched for again with spin–orbit coupling, so its gap with that may be too wide."]}, "run_times": {"this_property": ["r²SCAN+rVV10 single point with electric field gradients (24 atoms, 60 k-points): 25 s on 16 vCPUs (Intel Xeon)."]}}